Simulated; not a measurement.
{"formula": "Al4SiO8", "space_group": "C2/m", "property": "phonon spectrum", "method": {"name": "harmonic phonons by finite displacements in r²SCAN", "program": "The DFT code for the forces and phonopy 4.13 for the interpolation, with our own scripts for the force constants and sums", "known_error": "In our tests of r²SCAN on insulators without moments, the highest optical frequency at Γ, without any longitudinal shift, was typically 1.3% from the measured one (91 crystals) and the entropy at 298 K 1.2% (62), with nine in ten within about 6 and 4%, but one soft polar mode was 30% too low."}, "notes": ["The force constants are from frozen waves at 12 distinct wavevectors, on a superlattice that is at least 14 Å across.", "The LO–TO splitting is from Born charges and ε∞ found by perturbation theory with r²SCAN.", "The optical frequencies at Γ are without the shift of the longitudinal modes.", "The sums over the modes are given whether or not the crystal survives to each temperature, and leave out anharmonicity and thermal expansion.", "An instability between the calculated wavevectors could be missed, as could a weak one to a uniform strain.", "The Debye temperature is that of a Debye spectrum with the same mean frequency, and can lie far from the usual one, which rests on the sound waves.", "The dispersion's lines are in the reciprocal axes of the conventional cell, and run from Γ up to the wave that doubles the primitive cell. A point with * is interpolated, which is least sure for the lowest branches, and can make a real mode imaginary. At ζ = 0 the longitudinal modes have their shift for that direction.", "Wavevectors q are in the reciprocal axes of the conventional cell.", "The remaining notes are on the crystal's structure and ground state.", "The gap in r²SCAN is typically 20 to 30% too narrow, by our tests."], "structure": {"cell": {"a": 11.779, "b": 2.854, "c": 9.036, "beta": 125.56}, "sites": [["Al", "4i", 0.2415, 0, 0.6399], ["Al", "4i", 0.4611, 0, 0.2804], ["Si", "2a", 0, 0, 0], ["O", "4i", 0.1116, 0, 0.6974], ["O", "4i", 0.1577, 0, 0.2116], ["O", "4i", 0.3558, 0, 0.5391], ["O", "4i", 0.4427, 0, 0.0728]], "relaxed_in": "r²SCAN", "starting_structure": "a calculated one from the Open Quantum Materials Database"}, "values": {"has_imaginary_modes": false, "highest_frequency_cm-1": 994, "optical_frequencies_at_gamma_cm-1": [183, 209, 226, 252, 262, 282, 296, 300, 318, 354, 355, 378, 380, 428, 429, 432, 434, 472, 486, 504, 552, 605, 605, 630, 644, 674, 682, 708, 764, 793, 819, 825, 826, 834, 894, 951], "highest_longitudinal_frequency_at_gamma_cm-1": 994, "frequencies_at_zone_boundary_cm-1": {"q = (1, 0, 0)": [108, 157, 170, 183, 187, 197, 225, 227, 281, 291, 312, 333, 346, 371, 385, 405, 411, 411, 421, 436, 451, 493, 551, 567, 567, 625, 636, 649, 702, 725, 750, 767, 816, 825, 826, 836, 844, 952, 970], "q = (1, 0, 1/2)": [110, 143, 170, 180, 192, 201, 220, 235, 265, 266, 297, 299, 376, 379, 396, 410, 429, 432, 434, 434, 473, 485, 507, 569, 597, 612, 631, 644, 680, 716, 743, 768, 794, 825, 826, 870, 908, 917, 951], "q = (0, 0, 1/2)": [118, 124, 124, 139, 214, 226, 231, 259, 264, 273, 303, 311, 361, 369, 373, 408, 412, 416, 430, 434, 480, 499, 528, 577, 589, 615, 624, 648, 672, 737, 758, 791, 806, 825, 826, 827, 831, 961, 994], "q = (1/2, 1/2, 0)": [237, 272, 274, 282, 285, 288, 310, 320, 333, 335, 347, 349, 377, 419, 421, 431, 462, 465, 473, 495, 534, 536, 579, 590, 605, 607, 652, 669, 696, 709, 723, 749, 785, 799, 812, 817, 837, 863, 885], "q = (1/2, 1/2, 1/2)": [261, 262, 276, 277, 282, 301, 310, 316, 318, 336, 344, 353, 383, 415, 424, 441, 451, 462, 467, 514, 525, 540, 559, 579, 614, 627, 647, 673, 692, 708, 718, 756, 788, 796, 812, 815, 850, 851, 885]}, "dispersion_cm-1": {"(ζ, 0, 0)": {"ζ = 0": [0, 0, 0, 183, 209, 226, 256, 262, 282, 296, 315, 318, 355, 356, 378, 380, 428, 429, 432, 434, 486, 495, 520, 552, 605, 610, 630, 644, 676, 708, 764, 769, 817, 825, 826, 834, 882, 951, 968], "ζ = 1/2*": [88, 99, 148, 168, 179, 211, 231, 260, 262, 293, 308, 330, 372, 378, 384, 393, 403, 426, 434, 435, 457, 497, 529, 560, 584, 624, 626, 647, 689, 719, 759, 767, 805, 825, 826, 847, 860, 949, 974], "ζ = 1": [108, 157, 170, 183, 187, 197, 225, 227, 281, 291, 312, 333, 346, 371, 385, 405, 411, 411, 421, 436, 451, 493, 551, 567, 567, 625, 636, 649, 702, 725, 750, 767, 816, 825, 826, 836, 844, 952, 970]}, "(0, ζ, 0)": {"ζ = 0": [0, 0, 0, 183, 209, 231, 252, 262, 288, 296, 300, 318, 354, 355, 380, 383, 428, 429, 432, 472, 486, 504, 552, 568, 605, 605, 630, 674, 682, 708, 719, 764, 793, 819, 825, 834, 894, 951, 977], "ζ = 1/2*": [236, 264, 271, 285, 294, 298, 313, 315, 317, 328, 343, 359, 385, 416, 430, 444, 449, 465, 469, 495, 535, 536, 571, 588, 609, 612, 654, 675, 694, 703, 718, 749, 789, 796, 812, 822, 845, 855, 884], "ζ = 1": [108, 157, 170, 183, 187, 197, 225, 227, 281, 291, 312, 333, 346, 371, 385, 405, 411, 411, 421, 436, 451, 493, 551, 567, 567, 625, 636, 649, 702, 725, 750, 767, 816, 825, 826, 836, 844, 952, 970]}, "(0, 0, ζ)": {"ζ = 0": [0, 0, 0, 183, 209, 226, 252, 262, 282, 296, 310, 318, 354, 355, 378, 380, 429, 432, 434, 471, 482, 486, 513, 552, 605, 606, 630, 644, 674, 708, 764, 789, 819, 825, 826, 834, 843, 951, 994], "ζ = 1/4*": [62, 65, 120, 168, 195, 225, 234, 270, 272, 292, 306, 311, 358, 373, 380, 393, 406, 423, 434, 448, 478, 497, 534, 555, 593, 616, 627, 646, 673, 719, 767, 789, 814, 825, 826, 826, 839, 956, 994], "ζ = 1/2": [118, 124, 124, 139, 214, 226, 231, 259, 264, 273, 303, 311, 361, 369, 373, 408, 412, 416, 430, 434, 480, 499, 528, 577, 589, 615, 624, 648, 672, 737, 758, 791, 806, 825, 826, 827, 831, 961, 994]}}, "density_of_states": {"bin_width_cm-1": 50, "percent_of_modes": [0, 0, 1, 3, 6, 9, 9, 7, 9, 8, 6, 6, 4, 5, 5, 7, 6, 4, 3, 1]}, "mean_frequency_cm-1": 515, "mean_frequency_by_element_cm-1": {"Al": 461, "Si": 483, "O": 546}, "debye_temperature_of_the_mean_frequency_K": 988, "widest_gap_cm-1": 0, "zero_point_energy_meV_per_atom": 95.8, "vibrational_free_energy_meV_per_atom": {"50 K": 96, "100 K": 95, "200 K": 92, "298 K": 84, "600 K": 28, "1000 K": -97}, "vibrational_entropy_J_per_K_mol_atoms": {"50 K": 0.1, "100 K": 1.2, "200 K": 5.7, "298 K": 10.8, "600 K": 24.0, "1000 K": 35.7}, "isochoric_heat_capacity_J_per_K_mol_atoms": {"50 K": 0.5, "100 K": 3.2, "200 K": 10.3, "298 K": 15.4, "600 K": 21.7, "1000 K": 23.7}, "isochoric_specific_heat_at_298_K_J_per_g_K": 0.757, "mean_on_site_force_constant_N_per_m": {"Al": 407, "Si": 460, "O": 327}, "rms_displacement_along_one_axis_at_298_K_Å": {"Al": 0.056, "Si": 0.055, "O": 0.063}, "rms_displacement_along_one_axis_at_0_K_Å": {"Al": 0.041, "Si": 0.04, "O": 0.049}, "rms_displacement_by_axis_at_298_K_Å": {"Al": {"a": 0.058, "b": 0.052, "c": 0.057}, "Si": {"a": 0.062, "b": 0.053, "c": 0.056}, "O": {"a": 0.065, "b": 0.059, "c": 0.065}}}, "ground_state": {"method": "r²SCAN", "program": "dft", "energy_above_hull_meV_per_atom": 61, "magnetic_order": "none"}, "notes_on_the_results": {"notes": ["The zone's boundary is listed only where a wave doubles the cell. The softest mode there has 65% of its kinetic energy on O, 19% on Si and 16% on Al.", "The spectrum has no gap wider than 6 cm⁻¹."]}, "run_times": {"this_property": ["r²SCAN single point, 29 runs (13 atoms, 96 k-points): 8 to 26 s each on 4 vCPUs, summing to 7.6 min.", "r²SCAN single point, 174 runs: from 6 s (26 atoms, 48 k-points) to 41 s (78 atoms, 16 k-points) on 16 vCPUs, summing to 45 min.", "r²SCAN DFPT permittivity and Born charges with their ground state (13 atoms, 80 k-points, further k-points of its own for the field's response): 5 s on 16 vCPUs (AMD EPYC).", "phonopy, phonon spectrum and thermal properties from given force constants (13 atoms): 9 s on 4 vCPUs (AMD EPYC).", "phonopy, phonon density of states from given force constants (13 atoms): 5 s on 4 vCPUs (AMD EPYC).", "phonopy, phonon dispersion from given force constants (13 atoms): 2 s on 4 vCPUs (AMD EPYC).", "Together these used 13 vCPU-hours."]}}